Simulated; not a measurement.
{"material": "amorphous As₃₂Ge₁₈S₅₀", "nominal_atomic_percent": {"As": 32.0, "Ge": 18.0, "S": 50.0}, "how_its_cells_were_made": "A learned potential (a NEP) cooled 6 melts of about 100 atoms (starting temperature 1200 K) at 0.7 K/ps, under 0.3 GPa, and another, PET-MAD, annealed them. VASP, in r²SCAN+rVV10 without spin, then relaxed each glass's atoms and volume at 0 K. The melts were cooled under a load, which was chosen to bring six trial glasses near their measured densities. So fast a quench leaves more disorder than a real glass has, and the composition may really crystallise or unmix.", "cell": "Number 5 of 6. One cell's values scatter about the glass's.", "atoms_in_the_cell": {"As": 32, "Ge": 18, "S": 50}, "structure": {"method": "A learned potential's quench, last relaxed in r²SCAN+rVV10 by our DFT code.", "cubic_cell_side_angstrom": 13.863, "positions_angstrom": {"As": [[0.51, 10.78, 5.2], [9.04, 3.04, 13.49], [3.9, 2.19, 5.05], [12.03, 1.77, 4.76], [12.45, 4.27, 8.96], [9.89, 13.83, 2.37], [10.38, 0.16, 8.17], [6.73, 2.85, 12.54], [10.04, 3.48, 8.59], [6.53, 10.16, 8.28], [6.38, 8.08, 10.93], [8.48, 11.62, 10.48], [7.1, 12.66, 12.28], [9.98, 1.6, 10.19], [8.97, 1.24, 6.32], [8.3, 9.22, 9.81], [5.12, 11.19, 12.52], [3.46, 13.62, 5.3], [8.1, 13.33, 7.79], [9.36, 5.45, 12.96], [11.7, 3.68, 3.12], [8.72, 13.42, 4.5], [2.02, 12.84, 8.19], [6.53, 0.49, 3.67], [7.55, 7.04, 6.98], [12.06, 2.03, 1.21], [2.63, 10.41, 3.64], [6.11, 9.02, 13.21], [2.91, 5.45, 10.4], [12.31, 0.17, 2.86], [8.75, 11.27, 6.59], [1.64, 5.98, 8.24]], "Ge": [[11.05, 9.81, 4.91], [0.87, 12.38, 11.5], [0.95, 1.5, 12.99], [3.76, 7.65, 1.57], [1.16, 2.98, 10.99], [2.69, 12.4, 0.6], [10.03, 11.4, 2.02], [13.72, 9.15, 10.6], [10.29, 10.39, 13.15], [7.47, 1.66, 10.48], [7.01, 4.75, 9.56], [10.65, 10.17, 8.06], [0.56, 3.87, 5.83], [2.1, 9.15, 7.93], [11.72, 7.41, 11.85], [8.55, 4.16, 1.75], [2.82, 4.63, 3.23], [6.02, 5.93, 3.59]], "S": [[3.06, 5.55, 1.23], [0.3, 2.78, 0.84], [6.15, 2.15, 5.14], [13.3, 13.79, 12.5], [13.44, 2.29, 9.47], [12.97, 9.76, 3.77], [4.98, 9.44, 9.78], [1.93, 8.65, 2.43], [9.42, 9.77, 3.44], [3.31, 2.48, 2.88], [2.53, 13.36, 10.35], [6.06, 13.78, 10.57], [11.59, 5.28, 12.43], [5.43, 12.68, 4.79], [9.18, 5.25, 9.76], [9.77, 8.3, 12.51], [10.65, 8.35, 6.49], [6.19, 4.85, 11.66], [3.27, 3.2, 10.3], [4.01, 8.15, 13.27], [9.51, 3.19, 3.52], [2.22, 4.04, 7.27], [10.52, 11.7, 11.39], [12.16, 7.85, 9.69], [2.93, 0.57, 13.56], [8.46, 10.9, 0.45], [6.35, 4.34, 2.05], [5.67, 7.97, 2.68], [1.7, 12.27, 2.59], [6.63, 2.75, 8.72], [11.01, 11.74, 6.12], [0.77, 5.13, 3.98], [7.78, 6.02, 4.94], [3.3, 10.98, 7.61], [0.4, 1.73, 5.23], [3.74, 0.26, 7.53], [1.93, 8.6, 10.13], [1.68, 10.99, 13.02], [6.35, 8.84, 6.43], [11.84, 10.77, 0.82], [5.85, 6.02, 8.16], [0.18, 9.2, 6.83], [0.92, 5.15, 11.51], [3.14, 7.36, 7.17], [13.41, 8.58, 12.73], [4.22, 5.43, 4.78], [4.79, 11.72, 0.87], [12.46, 4.53, 6.65], [9.52, 6.1, 1.3], [13.49, 11.29, 9.99]]}}, "density": {"method": "The volume that VASP's r²SCAN+rVV10 gave after the learned potential's quench.", "known_error": "It was about 4% under the measured density in 32 chalcogenide glasses and films.", "g_per_cm3": 3.31}, "thermal_conductivity": {"method": "Calculated by the harmonic theory of Allen and Feldman, in r²SCAN+rVV10 without spin, by our plane-wave PAW DFT code. That relaxed the cell's atoms again at its volume, to 0.003 eV/Å, and found its force constants by perturbation theory, at 300 eV and Γ. They were interpolated to 4×4×4 wavevectors, with the long-ranged forces of the Born charges. A mode's diffusivity sums its couplings to the others by the heat flux, and we gave that sum's delta function a Gaussian's standard deviation of 0.57 meV, which is four spacings of the lower half of the modes. The modes have Bose–Einstein statistics, and the structure is frozen at every temperature. Anharmonicity, the long free paths of sound waves, any electrons' heat and a film's interfaces are left out.", "known_error": "It usually reads low, and it failed its check on changes. For about 35 chalcogenide glasses and films at room temperature, it gave a median of about 0.75 of the measured value, and 0.6 to 1.15 for eight in ten. Most bulk selenides read about 0.7, as did Ge₂Sb₂Te₅, the best-measured film, while one laboratory's films and two Te-rich glasses mostly read high. It followed the changes among bulk Ge–Ga–Se glasses, but among like tellurides it did worse than assuming none. Other temperatures are unchecked, and many such glasses soften or crystallise below 600 K.", "at_300_k_w_per_m_k": 0.213, "along_x_y_and_z_at_300_k_w_per_m_k": [0.19, 0.209, 0.241], "by_temperature_w_per_m_k": {"100 K": 0.176, "150 K": 0.195, "200 K": 0.205, "250 K": 0.21, "300 K": 0.213, "400 K": 0.217, "500 K": 0.219, "600 K": 0.22}}, "dielectric_response": {"method": "Perturbation theory in r²SCAN+rVV10 by our DFT code, on one shifted k-point, with the ions' part from the harmonic modes at Γ. One soft mode can dominate that part in a cell.", "known_error": "These weren't checked against measurements, and defect levels in a quenched cell's gap can inflate them. In 99 chalcogenide cells the electronic constant was a median 6% above that of a method in VASP, and the static one 9%.", "electronic_dielectric_constant": 6.43, "static_dielectric_constant": 8.58, "mean_born_charges_e": {"As": 0.78, "Ge": 2.7, "S": -1.47}}, "run_times": ["r²SCAN+rVV10 relaxation, perturbation theory with a field and Allen–Feldman sums in our DFT code (100 atoms): 701 s on 16 vCPUs (AMD EPYC)."]}